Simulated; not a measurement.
{"material": "P6₃/mmc Ti₂GaC(0001) on Pnma Cr₃C(010)", "family": "joints between two conductors", "design": {"substrate": "Cr3C", "film": "Ti2GaC", "fit": 1}, "method": "One abrupt interface between two stoichiometric slabs in vacuum, at 0 K, with the film strained to the substrate. Indices are on the axes of each space group's standard setting. Each crystal was relaxed beforehand in r²SCAN+rVV10 in VASP. The learned potential PET-MAD ranked its faces and endings, and with D3 chose the arrangement, and but for magnetic metals and some other magnets set the film's thinning and inner displacements and each slab's far face, which DFT holds as they are. r²SCAN+rVV10 in our DFT code (PAW, 480 eV, dipole correction) relaxed up to 6 Å on each side of the interface, and the same atoms of each slab alone, for up to three pairs of endings. The values are those of the pair with the highest work of separation less the cost of its two cuts, which is the potential's less what the bare slabs gain in DFT.", "check_against_measurements": {"summary": "The works were compared with published values for 30 pairs. The 6 pairs of solid elements, whose values rest on estimated surface energies, were 0.27 J/m² off (root mean square), but the 24 of a metal on a carbide, nitride or boride, mostly measured as liquid drops and then raised by 28% (the median by which the solid metals' calculated surface energies exceed their liquids' measured surface tensions), were 1.3 J/m² too high on average, and their differences hardly beat predicting none (1.15 against 1.26 J/m²). The work functions of 41 faces, nearly all of elements, were 0.31 eV off, and 0.11 eV too low on average. Works between other compounds, and the distance, are unchecked. About a fifth of the library was added after this comparison: most of its magnets, ordered alloys and semimetals, every crystal of over 24 atoms, and those with Pr, Nd or a noble gas.", "properties": {"work of separation": {"bar": "missed, with an error in a change of 1.18 J/m², against a bar of 0.45 and 1.44 for predicting no change", "least_change_taken_as_resolved": "1.45 J/m²"}, "contact potential": {"bar": "missed, with an error in a change of 0.41 eV, against a bar of 0.30 and 0.82 for predicting no change", "least_change_taken_as_resolved": "0.45 eV"}}}, "warnings": ["Nothing tests how far the two crystals would react in time, or whether this interface could be grown. Other faces, endings or oxygen contents can give very different values."], "substrate": {"formula": "Cr3C", "space_group": "Pnma", "lattice_lengths_A": [5.187, 6.558, 4.47], "face": "(010)", "cells_in_the_ending": 1, "outer_planes_before_relaxing": "Cr₂, Cr₂ at 0.7 Å, Cr₂C₂ at 2.0 Å", "on_the_relaxed_bare_face": "each element's outermost atom lies at a depth of 0.0 Å for Cr and 1.9 Å for C", "bare_work_function_eV": 4.73}, "film": {"formula": "Ti2GaC", "space_group": "P6_3/mmc", "lattice_lengths_A": [3.064, 3.064, 13.316], "face": "(0001)", "cells_in_the_ending": 1, "outer_planes_before_relaxing": "Ti, C at 1.1 Å, Ti at 2.3 Å", "on_the_relaxed_bare_face": "each element's outermost atom lies at a depth of 0.0 Å for Ti, 1.2 Å for C and 4.5 Å for Ga", "note": "The lattice lengths are the unstrained crystal's, and the bare levels the strained film's.", "bare_work_function_eV": 4.79}, "fit": "6 cells of Ti₂GaC(0001) on 2 of Cr₃C(010), with [1-100] along [100], in 46.4 Å² and 112 atoms; the film is strained by −2.3% and −2.8% in the plane and +1.4% along its normal", "values": {"work_of_separation_J_per_m2": 5.66, "shortest_distance_across_A": 2.5, "contact_potential_eV": 0.06}, "standard_errors": {}, "definitions": {"work_of_separation_J_per_m2": "The energy to part the interface into two relaxed slabs, with the film still strained.", "shortest_distance_across_A": "The shortest distance between an atom of the substrate and one of the film.", "contact_potential_eV": "The film's work function less the substrate's, on the bare faces that join."}, "search": ["the learned potential PET-MAD, with D3's dispersion, relaxed 96 placings of 6 pairs of endings, and has a work of separation of 5.93 J/m² for this one", "Cr₃C ends, before relaxing and in one cell of its face, in Cr₂, Cr₂ at 0.7 Å, Cr₂C₂ at 2.0 Å", "Ti₂GaC ends, before relaxing and in one cell of its face, in Ti, C at 1.1 Å, Ti at 2.3 Å"], "other_endings": ["in the same DFT with Cr₃C ending in Cr₂C₂, Cr₂ at 1.3 Å, Cr₂ at 2.0 Å, which ranks 0.54 J/m² behind: contact potential +0.79 eV and work of separation 5.16 J/m², with a bare work function of 4.00 eV for Cr₃C and Ti–C nearest across (its joined cell's furthest atom, of Cr, moved 0.69 Å)", "in the same DFT with Cr₃C ending in Cr₂, Cr₂C₂ at 1.3 Å, Cr₂ at 2.6 Å, which ranks 1.05 J/m² behind: contact potential +0.50 eV and work of separation 4.89 J/m², with a bare work function of 4.29 eV for Cr₃C and Ti–Cr nearest across (its joined cell's furthest atom, of Cr, moved 0.60 Å)"], "bonding": "shortest distance across 2.50 Å (Ti–Cr, the film's atom first); contacts within 1.17 times their covalent radii and 0.7 Å of both atoms' shortest: Ti–Cr 43.1 per nm² at 2.50–3.24 Å", "structure": {"cell_A": [[0.0, 5.187, 0.0], [-8.94, 0.0, 0.0], [0.0, 0.0, 38.4]], "symbols": "Cr Cr C C Cr Cr Cr Cr Cr Cr C C Cr Cr Cr Cr Cr Cr C C Cr Cr Cr Cr Cr Cr C C Cr Cr Cr Cr Cr Cr C C Cr Cr Cr Cr Cr Cr C C Cr Cr Cr Cr Cr Cr C C Cr Cr Cr Cr Cr Cr C C Cr Cr Cr Cr Ga Ti C Ti Ga Ti C Ti Ga Ti C Ti Ga Ti C Ti Ga Ti C Ti Ga Ti C Ti Ga Ti C Ti Ga Ti C Ti Ga Ti C Ti Ga Ti C Ti Ga Ti C Ti Ga Ti C Ti", "substrate_atoms": 64, "positions_from_the_learned_potential_A": [[-0.65, 5.1, 6.79], [-1.59, 2.51, 6.79], [-4.28, 3.29, 6.82], [-2.43, 0.69, 6.82], [-3.78, 1.66, 7.81], [-2.92, 4.25, 7.81], [-0.71, 3.51, 8.69], [-1.52, 0.91, 8.69], [-3.76, 0.16, 9.89], [-2.94, 2.75, 9.88], [-0.29, 1.93, 9.92], [-1.94, 4.52, 9.92], [-1.52, 0.9, 11.19], [-0.71, 3.5, 11.19], [-2.95, 4.28, 11.92], [-3.76, 1.69, 11.92], [-0.69, 5.06, 13.19], [-1.55, 2.46, 13.19], [-4.15, 3.25, 13.19], [-2.55, 0.65, 13.19], [-3.79, 1.68, 14.42], [-2.91, 4.27, 14.43], [-0.68, 3.55, 15.25], [-1.55, 0.95, 15.25], [-3.84, 0.15, 16.41], [-2.96, 2.75, 16.44], [-0.31, 1.99, 16.46], [-1.92, 4.58, 16.46], [-1.65, 1.05, 17.81], [-0.58, 3.65, 17.81], [-2.78, 3.97, 18.3], [-3.9, 1.29, 18.33], [-5.12, 5.1, 6.79], [-6.06, 2.51, 6.79], [-8.75, 3.29, 6.82], [-6.9, 0.69, 6.82], [-8.25, 1.66, 7.81], [-7.39, 4.25, 7.81], [-5.18, 3.51, 8.69], [-5.99, 0.91, 8.69], [-8.23, 0.16, 9.89], [-7.41, 2.75, 9.88], [-4.76, 1.93, 9.92], [-6.41, 4.52, 9.92], [-5.99, 0.9, 11.19], [-5.18, 3.5, 11.19], [-7.42, 4.28, 11.92], [-8.23, 1.69, 11.92], [-5.16, 5.06, 13.19], [-6.02, 2.46, 13.19], [-8.62, 3.25, 13.19], [-7.02, 0.65, 13.19], [-8.26, 1.68, 14.43], [-7.38, 4.27, 14.42], [-5.16, 3.52, 15.23], [-6.02, 0.93, 15.23], [-8.21, 0.15, 16.43], [-7.34, 2.74, 16.41], [-4.89, 1.98, 16.52], [-6.28, 4.58, 16.51], [-6.14, 0.95, 17.92], [-5.02, 3.55, 17.92], [-7.28, 3.88, 18.33], [-8.39, 1.37, 18.3], [-0.36, 0.82, 31.61], [-1.86, 5.14, 29.45], [-0.37, 4.27, 28.27], [-0.37, 0.82, 27.11], [-1.85, 5.14, 24.93], [-0.36, 0.83, 22.74], [-0.37, 4.29, 21.59], [-1.85, 0.0, 20.36], [-3.34, 0.82, 31.61], [-4.83, 5.14, 29.45], [-3.35, 4.27, 28.27], [-3.35, 0.82, 27.11], [-4.83, 5.14, 24.93], [-3.35, 0.81, 22.73], [-3.35, 4.29, 21.59], [-4.85, 5.09, 20.34], [-1.85, 3.41, 31.61], [-3.34, 2.55, 29.45], [-1.86, 1.68, 28.27], [-1.86, 3.41, 27.11], [-3.34, 2.54, 24.93], [-1.86, 3.42, 22.74], [-1.85, 1.7, 21.59], [-3.35, 2.55, 20.42], [-6.32, 0.82, 31.61], [-7.81, 5.14, 29.45], [-6.33, 4.27, 28.27], [-6.33, 0.82, 27.11], [-7.81, 5.14, 24.93], [-6.32, 0.81, 22.73], [-6.32, 4.25, 21.59], [-7.81, 5.14, 20.43], [-4.83, 3.41, 31.61], [-6.32, 2.55, 29.45], [-4.84, 1.68, 28.27], [-4.84, 3.41, 27.11], [-6.32, 2.54, 24.93], [-4.84, 3.4, 22.73], [-4.84, 1.65, 21.59], [-6.31, 2.49, 20.34], [-7.81, 3.41, 31.61], [-0.36, 2.55, 29.45], [-7.82, 1.68, 28.27], [-7.82, 3.41, 27.11], [-0.36, 2.54, 24.93], [-7.81, 3.41, 22.73], [-7.81, 1.69, 21.59], [-0.37, 2.6, 20.36]], "relaxed_positions_A": [[-0.65, 5.1, 6.79], [-1.59, 2.51, 6.79], [-4.28, 3.29, 6.82], [-2.43, 0.69, 6.82], [-3.78, 1.66, 7.81], [-2.92, 4.25, 7.81], [-0.71, 3.51, 8.69], [-1.52, 0.91, 8.69], [-3.76, 0.16, 9.89], [-2.94, 2.75, 9.88], [-0.29, 1.93, 9.92], [-1.94, 4.52, 9.92], [-1.52, 0.9, 11.19], [-0.71, 3.5, 11.19], [-2.95, 4.28, 11.92], [-3.76, 1.69, 11.92], [-0.69, 5.06, 13.19], [-1.55, 2.46, 13.19], [-4.15, 3.25, 13.19], [-2.55, 0.65, 13.19], [-3.77, 1.67, 14.44], [-2.93, 4.27, 14.44], [-0.69, 3.55, 15.24], [-1.54, 0.96, 15.24], [-3.85, 0.14, 16.43], [-2.97, 2.75, 16.45], [-0.28, 1.98, 16.44], [-1.95, 4.58, 16.44], [-1.64, 1.06, 17.8], [-0.59, 3.66, 17.8], [-2.77, 3.95, 18.33], [-3.9, 1.28, 18.34], [-5.12, 5.1, 6.79], [-6.06, 2.51, 6.79], [-8.75, 3.29, 6.82], [-6.9, 0.69, 6.82], [-8.25, 1.66, 7.81], [-7.39, 4.25, 7.81], [-5.18, 3.51, 8.69], [-5.99, 0.91, 8.69], [-8.23, 0.16, 9.89], [-7.41, 2.75, 9.88], [-4.76, 1.93, 9.92], [-6.41, 4.52, 9.92], [-5.99, 0.9, 11.19], [-5.18, 3.5, 11.19], [-7.42, 4.28, 11.92], [-8.23, 1.69, 11.92], [-5.16, 5.06, 13.19], [-6.02, 2.46, 13.19], [-8.62, 3.25, 13.19], [-7.02, 0.65, 13.19], [-8.25, 1.68, 14.44], [-7.4, 4.27, 14.44], [-5.17, 3.52, 15.22], [-6.0, 0.92, 15.22], [-8.2, 0.16, 16.45], [-7.32, 2.74, 16.43], [-4.88, 1.99, 16.51], [-6.3, 4.58, 16.51], [-6.12, 0.96, 17.9], [-5.05, 3.56, 17.9], [-7.27, 3.88, 18.34], [-8.4, 1.35, 18.33], [-0.37, 0.8, 31.65], [-1.86, 5.12, 29.48], [-0.37, 4.25, 28.31], [-0.37, 0.79, 27.15], [-1.86, 5.11, 24.96], [-0.37, 0.81, 22.76], [-0.37, 4.27, 21.62], [-1.85, -0.02, 20.36], [-3.35, 0.8, 31.65], [-4.84, 5.12, 29.48], [-3.35, 4.25, 28.31], [-3.35, 0.79, 27.15], [-4.84, 5.11, 24.96], [-3.35, 0.8, 22.76], [-3.35, 4.27, 21.62], [-4.85, 5.07, 20.35], [-1.86, 3.39, 31.65], [-3.35, 2.52, 29.48], [-1.86, 1.66, 28.31], [-1.86, 3.39, 27.15], [-3.35, 2.52, 24.96], [-1.86, 3.41, 22.76], [-1.85, 1.68, 21.62], [-3.35, 2.52, 20.44], [-6.32, 0.8, 31.65], [-7.82, 5.12, 29.48], [-6.33, 4.25, 28.31], [-6.33, 0.79, 27.15], [-7.82, 5.11, 24.96], [-6.32, 0.79, 22.75], [-6.32, 4.24, 21.61], [-7.81, 5.12, 20.44], [-4.84, 3.39, 31.65], [-6.33, 2.52, 29.48], [-4.84, 1.66, 28.31], [-4.84, 3.39, 27.15], [-6.33, 2.52, 24.96], [-4.84, 3.39, 22.75], [-4.84, 1.65, 21.61], [-6.31, 2.48, 20.35], [-7.82, 3.39, 31.65], [-0.37, 2.52, 29.48], [-7.82, 1.66, 28.31], [-7.82, 3.39, 27.15], [-0.37, 2.52, 24.96], [-7.81, 3.39, 22.76], [-7.82, 1.68, 21.62], [-0.37, 2.57, 20.36]], "largest_force_eV_per_A": 0.031}, "run_times": ["structure search with the learned potential PET-MAD and D3 (112 atoms): 285 s on 16 vCPUs (AMD EPYC).", "r²SCAN+rVV10 relaxation of a slab in our DFT code, 7 runs (48 to 112 atoms): 52 to 619 s each on 16 vCPUs (AMD EPYC, Intel Xeon).", "r²SCAN+rVV10 single point of a slab in our DFT code, 7 runs (48 to 112 atoms): 44 to 299 s each on 16 vCPUs (AMD EPYC, Intel Xeon)."]}